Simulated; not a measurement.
{"formula": "AmS2Cl2", "space_group": "C2/m", "property": "magnetic ground state among collinear orders", "method": {"name": "r²SCAN+rVV10", "program": "dft", "known_error": "On compounds of Ce, Yb and the actinides in our tests, it told rightly whether a magnet has a net moment or is an antiferromagnet in 29 of 41, and gave moments to 30 of 43 that have no magnetic order."}, "notes": ["The moments are spins alone, and a site's is that within a sphere whose radius is about 0.4 of its atom's shortest bond.", "A label such as S1 counts that element's sites, in the structure's order.", "The values with spin–orbit coupling rest on a further run, with no atom moved and the spins started along c. All the others leave it out.", "Nearly all the compounds of Am from which the hull is built are copies of like elements' compounds, so a missing competing phase is likelier than usual.", "A partly filled 5f shell has several states in r²SCAN, and a calculation can end in one that is up to 0.1 eV per atom above the lowest, with another gap and another ranking of the magnetic orders. In our tests against measurement, r²SCAN bound trivalent americium too weakly, by about 0.8 eV for each Am atom, and tetravalent by 0.4. So it can make americium divalent where it really isn't.", "The moments on americium are the spins alone, without the orbital moment. In trivalent americium, the usual kind, the orbital moment cancels the spin, so americium may really have no moment.", "r²SCAN puts the filled 5f levels of americium too high and the empty ones too low, so the real gap may be much wider than r²SCAN's, as it was by 1.5 to 2 eV in our tests of three dioxides.", "The ground state's two gaps alone don't show whether spin–orbit coupling has inverted the bands.", "With spin–orbit coupling a gap in r²SCAN+rVV10 is usually too narrow, unless the bands are inverted, so it needn't be nearer the real one than the gap without."], "caution": "Some of these results are doubtful; see the notes after them.", "structure": {"cell": {"a": 6.896, "b": 12.66, "c": 6.839, "beta": 116.78}, "sites": [["Am", "4g", 0, 0.1554, 0], ["S", "4i", 0.1694, 0, 0.3441], ["S", "4i", 0.3322, 0, 0.1656], ["Cl", "8j", 0.217, 0.1922, 0.7562]], "relaxed_in": "r²SCAN+rVV10", "starting_structure": "a guess, made by putting other elements into another crystal's structure, with its cell estimated from like compounds, by learned potentials and a fit to DFT's volumes"}, "values": {"magnetic_order": "antiferromagnetic", "kind_of_order_is_decided_in_this_method": true, "net_moment_μB_per_formula_unit": 0.0, "site_moments_μB": {"Am": [5.67, -5.67], "S1": [0.18, -0.18], "S2": [0.2, -0.2], "Cl": [0.05, -0.05]}, "with_spin_orbit": {"sizes_of_spin_moments_μB": {"Am": 5.44, "S": 0.18}}, "without_it_on_the_same_k_points": {"sizes_of_spin_moments_μB": {"Am": 5.67, "S": 0.19}}, "list_of_orders": [{"order": "the ground state's order (spins opposed in none of the Am–Am pairs at 3.93 Å, none at 4.20 Å and all at 6.57 Å)", "energy_meV_per_magnetic_atom": -36}, {"order": "spins opposed in none of the Am–Am pairs at 3.93 Å, all at 4.20 Å and none at 6.57 Å", "energy_meV_per_magnetic_atom": -17.3}, {"order": "parallel spins", "energy_meV_per_magnetic_atom": 0}, {"order": "spins opposed in all of the Am–Am pairs at 3.93 Å, none at 4.20 Å and none at 6.57 Å", "energy_meV_per_magnetic_atom": 13.5}]}, "ground_state": {"method": "r²SCAN+rVV10", "program": "dft", "energy_above_hull_meV_per_atom": 124}, "notes_on_the_results": {"notes": ["By their coarse meshes of k-points, the list's energies can be several meV off.", "Spins are parallel out to 4.20 Å, and opposed in all of the Am–Am pairs at 6.57 Å and in all at 6.84 Å. The spins form alternating (001) layers, 6.1 Å apart.", "This is the lowest state found from 23 collinear starts. The list's distances and energies, per Am, are from rougher runs with fewer k-points, on one structure close to the final one. With the two compared states relaxed and with the full k-points, this state lies 18.3 meV per Am below parallel spins. The list leaves out further states, from +20 up. In the list, the state at 0 is a metal."]}}